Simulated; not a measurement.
{"series": "Loss of X from NbCl4X as a radical, in the gas", "what_changes": "the ligand X", "about": "These values are gathered from the members' own records, and the series may have further members that aren't given here. A pair of members is compared in the methods that have both. The methods disagree on it if two put it in opposite orders, each by more than any stated margin, and it's otherwise too close to tell if one is within that margin. Signs are counted likewise. A percentage is null where the mean size is within the margin. Agreement between methods doesn't show that they're right.", "quantities": [{"quantity": "the reaction's enthalpy at 298 K, in kJ/mol", "methods_and_checks": ["Single points, in Gaussian bases, on PBE0-D3(BJ) structures, with shared vibrational and spin–orbit terms. CCSD(T) is in a triple-zeta basis, with MP2's correction to quadruple zeta. A member may never have been made. The check that follows covers only the members that are marked as within it. On 30 measured transition metals' bond enthalpies (nearly all to F, Cl or methyl, and none of them to Zr or Hf), ωB97M-V is off by a mean of 18 kJ/mol (4.8%), and passes the marks that were set beforehand."], "members": [{"member": "NbHCl4 (X = H)", "ωB97M-V": 181.3, "PBE0-D3(BJ)": 181.5, "r²SCAN-D4": 196.7, "ωB97M(2)": 189.0, "CCSD(T)": 194.6}, {"member": "NbMeCl4 (X = Me)", "ωB97M-V": 155.5, "PBE0-D3(BJ)": 159.9, "r²SCAN-D4": 161.2, "ωB97M(2)": 167.9, "CCSD(T)": 166.1}, {"member": "NbEtCl4 (X = Et)", "ωB97M-V": 145.4, "PBE0-D3(BJ)": 148.5, "r²SCAN-D4": 149.5, "ωB97M(2)": 161.1, "CCSD(T)": 161.8}, {"member": "Nb(nPr)Cl4 (X = nPr, propyl)", "ωB97M-V": 147.6, "PBE0-D3(BJ)": 150.9, "r²SCAN-D4": 151.8, "ωB97M(2)": 164.5, "CCSD(T)": 165.4}, {"member": "Nb(iPr)Cl4 (X = iPr, isopropyl)", "ωB97M-V": 131.4, "PBE0-D3(BJ)": 133.3, "r²SCAN-D4": 134.5, "ωB97M(2)": 150.2, "CCSD(T)": 152.1}, {"member": "Nb(iBu)Cl4 (X = iBu, isobutyl)", "ωB97M-V": 149.9, "PBE0-D3(BJ)": 152.4, "r²SCAN-D4": 151.4, "ωB97M(2)": 167.5, "CCSD(T)": 167.9}, {"member": "Nb(tBu)Cl4 (X = tBu, tert-butyl)", "ωB97M-V": 109.3, "PBE0-D3(BJ)": 107.7, "r²SCAN-D4": 109.4, "ωB97M(2)": 131.1, "CCSD(T)": 133.8}, {"member": "Nb(CF3)Cl4 (X = CF3, trifluoromethyl)", "ωB97M-V": 135.6, "PBE0-D3(BJ)": 128.5, "r²SCAN-D4": 146.7, "ωB97M(2)": 146.8, "CCSD(T)": 144.5}, {"member": "Nb(vinyl)Cl4 (X = vinyl, vinyl)", "ωB97M-V": 185.8, "PBE0-D3(BJ)": 192.1, "r²SCAN-D4": 195.0, "ωB97M(2)": 202.5, "CCSD(T)": 200.9}, {"member": "NbPhCl4 (X = Ph)", "ωB97M-V": 194.1, "PBE0-D3(BJ)": 200.4, "r²SCAN-D4": 201.5, "ωB97M(2)": 213.7, "CCSD(T)": 211.6}, {"member": "Nb(SiH3)Cl4 (X = SiH3, silyl)", "ωB97M-V": 134.5, "PBE0-D3(BJ)": 136.4, "r²SCAN-D4": 136.1, "ωB97M(2)": 145.1, "CCSD(T)": 144.4}, {"member": "Nb(SiMe3)Cl4 (X = SiMe3, trimethylsilyl)", "ωB97M-V": 155.6, "PBE0-D3(BJ)": 150.5, "r²SCAN-D4": 148.7, "ωB97M(2)": 165.0, "CCSD(T)": 165.7}, {"member": "NbFCl4 (X = F)", "ωB97M-V": 429.5, "PBE0-D3(BJ)": 428.8, "r²SCAN-D4": 462.4, "ωB97M(2)": 440.7, "CCSD(T)": 435.6}, {"member": "NbCl5 (X = Cl)", "ωB97M-V": 267.1, "PBE0-D3(BJ)": 281.9, "r²SCAN-D4": 304.2, "ωB97M(2)": 281.7, "CCSD(T)": 274.9}, {"member": "NbCl4Br (X = Br)", "ωB97M-V": 190.7, "PBE0-D3(BJ)": 217.2, "r²SCAN-D4": 239.2, "ωB97M(2)": 219.4, "CCSD(T)": 215.1}, {"member": "NbCl4I (X = I)", "note": "ωB97M-V's reaction energy is 32 kJ/mol below CCSD(T)'s 175 (both electronic), so the main value is unsure.", "ωB97M-V": 111.6, "PBE0-D3(BJ)": 143.5, "r²SCAN-D4": 159.6, "ωB97M(2)": 147.2, "CCSD(T)": 143.5}, {"member": "NbCl4(NCO) (X = NCO, isocyanato)", "ωB97M-V": 287.4, "PBE0-D3(BJ)": 306.6, "r²SCAN-D4": 320.1, "ωB97M(2)": 312.0, "CCSD(T)": 305.0}, {"member": "NbCl4(NH2) (X = NH2, amido)", "ωB97M-V": 269.7, "PBE0-D3(BJ)": 272.4, "r²SCAN-D4": 281.9, "ωB97M(2)": 286.7, "CCSD(T)": 281.6}, {"member": "NbCl4(NHMe) (X = NHMe, methylamido)", "ωB97M-V": 245.1, "PBE0-D3(BJ)": 247.5, "r²SCAN-D4": 255.3, "ωB97M(2)": 267.9, "CCSD(T)": 265.7}, {"member": "NbCl4(NHtBu) (X = NHtBu, tert-butylamido)", "ωB97M-V": 247.4, "PBE0-D3(BJ)": 251.9, "r²SCAN-D4": 256.5, "ωB97M(2)": 269.5, "CCSD(T)": 267.6}, {"member": "NbCl4(NMe2) (X = NMe2, dimethylamido)", "ωB97M-V": 229.6, "PBE0-D3(BJ)": 234.0, "r²SCAN-D4": 239.8, "ωB97M(2)": 255.3, "CCSD(T)": 254.6}, {"member": "NbCl4(NEtMe) (X = NEtMe, ethylmethylamido)", "note": "ωB97M-V's reaction energy is 27 kJ/mol below CCSD(T)'s 270 (both electronic), so the main value is unsure.", "ωB97M-V": 231.0, "PBE0-D3(BJ)": 235.3, "r²SCAN-D4": 239.9, "ωB97M(2)": 257.6, "CCSD(T)": 257.8}, {"member": "NbCl4(NEt2) (X = NEt2, diethylamido)", "note": "ωB97M-V's reaction energy is 28 kJ/mol below CCSD(T)'s 274 (both electronic), so the main value is unsure.", "ωB97M-V": 232.9, "PBE0-D3(BJ)": 236.9, "r²SCAN-D4": 240.6, "ωB97M(2)": 260.2, "CCSD(T)": 261.0}, {"member": "NbCl4(NiPr2) (X = NiPr2, diisopropylamido)", "note": "ωB97M-V's reaction energy is 27 kJ/mol below CCSD(T)'s 273 (both electronic), so the main value is unsure.", "ωB97M-V": 235.4, "PBE0-D3(BJ)": 239.8, "r²SCAN-D4": 239.8, "ωB97M(2)": 262.3, "CCSD(T)": 262.7}, {"member": "NbCl4(hmds) (X = hmds, bis(trimethylsilyl)amido)", "ωB97M-V": 298.0, "PBE0-D3(BJ)": 300.3, "r²SCAN-D4": 296.2, "ωB97M(2)": 322.8, "CCSD(T)": 321.2}, {"member": "NbCl4(OH) (X = OH, hydroxo)", "ωB97M-V": 333.5, "PBE0-D3(BJ)": 335.4, "r²SCAN-D4": 356.9, "ωB97M(2)": 349.4, "CCSD(T)": 343.9}, {"member": "NbCl4(OMe) (X = OMe, methoxo)", "note": "ωB97M-V's reaction energy is 26 kJ/mol below CCSD(T)'s 343 (both electronic), so the main value is unsure.", "ωB97M-V": 302.7, "PBE0-D3(BJ)": 303.6, "r²SCAN-D4": 320.4, "ωB97M(2)": 329.0, "CCSD(T)": 328.5}, {"member": "NbCl4(OEt) (X = OEt, ethoxo)", "note": "ωB97M-V's reaction energy is 29 kJ/mol below CCSD(T)'s 349 (both electronic), so the main value is unsure.", "ωB97M-V": 305.3, "PBE0-D3(BJ)": 306.0, "r²SCAN-D4": 322.0, "ωB97M(2)": 333.3, "CCSD(T)": 334.1}, {"member": "NbCl4(OiPr) (X = OiPr, isopropoxo)", "note": "ωB97M-V's reaction energy is 28 kJ/mol below CCSD(T)'s 355 (both electronic), so the main value is unsure.", "ωB97M-V": 316.3, "PBE0-D3(BJ)": 317.3, "r²SCAN-D4": 332.2, "ωB97M(2)": 344.2, "CCSD(T)": 344.0}, {"member": "NbCl4(OtBu) (X = OtBu, tert-butoxo)", "ωB97M-V": 322.3, "PBE0-D3(BJ)": 321.2, "r²SCAN-D4": 333.1, "ωB97M(2)": 346.8, "CCSD(T)": 346.1}, {"member": "NbCl4(OSiMe3) (X = OSiMe3, trimethylsiloxo)", "ωB97M-V": 382.4, "PBE0-D3(BJ)": 382.6, "r²SCAN-D4": 391.9, "ωB97M(2)": 404.2, "CCSD(T)": 403.3}, {"member": "NbCl4(SH) (X = SH, sulfanyl)", "ωB97M-V": 197.2, "PBE0-D3(BJ)": 213.8, "r²SCAN-D4": 228.2, "ωB97M(2)": 218.1, "CCSD(T)": 213.1}, {"member": "NbCl4(SMe) (X = SMe, methanethiolato)", "ωB97M-V": 183.4, "PBE0-D3(BJ)": 199.8, "r²SCAN-D4": 214.6, "ωB97M(2)": 208.4, "CCSD(T)": 205.2}], "agreement": {"margin": 4.0, "all methods": {"on_each_member's_sign": {"agree": 33, "disagree": 0}, "on_each_pair's_order": {"agree": 476, "disagree": 14, "too_close_to_tell": 38}}, "PBE0-D3(BJ) against ωB97M-V": {"on_each_member's_sign": {"agree": 33, "disagree": 0}, "on_each_pair's_order": {"agree": 496, "disagree": 5, "too_close_to_tell": 27}, "mean_difference": 5.25, "mean_absolute_difference_as_percent_of_the_mean_size": 2.7, "mean_absolute_difference_in_changes_between_members_as_percent_of_their_mean_size": 9.0}, "r²SCAN-D4 against ωB97M-V": {"on_each_member's_sign": {"agree": 33, "disagree": 0}, "on_each_pair's_order": {"agree": 483, "disagree": 11, "too_close_to_tell": 34}, "mean_difference": 14.3, "mean_absolute_difference_as_percent_of_the_mean_size": 6.6, "mean_absolute_difference_in_changes_between_members_as_percent_of_their_mean_size": 16.3}, "ωB97M(2) against ωB97M-V": {"on_each_member's_sign": {"agree": 33, "disagree": 0}, "on_each_pair's_order": {"agree": 499, "disagree": 0, "too_close_to_tell": 29}, "mean_difference": 20.5, "mean_absolute_difference_as_percent_of_the_mean_size": 9.1, "mean_absolute_difference_in_changes_between_members_as_percent_of_their_mean_size": 8.3}, "CCSD(T) against ωB97M-V": {"on_each_member's_sign": {"agree": 33, "disagree": 0}, "on_each_pair's_order": {"agree": 498, "disagree": 1, "too_close_to_tell": 29}, "mean_difference": 19.1, "mean_absolute_difference_as_percent_of_the_mean_size": 8.4, "mean_absolute_difference_in_changes_between_members_as_percent_of_their_mean_size": 8.8}}}, {"quantity": "the length of the bond that breaks, in Å", "methods_and_checks": ["Relaxed in PBE0-D3(BJ), in the DFT code. On 33 measured gas-phase bond lengths, PBE0-D3(BJ) is off by a mean of 0.009 Å (0.5%), and passes the marks that were set beforehand."], "members": [{"member": "NbHCl4 (X = H)", "PBE0-D3(BJ)": 1.706}, {"member": "NbMeCl4 (X = Me)", "PBE0-D3(BJ)": 2.145}, {"member": "NbEtCl4 (X = Et)", "PBE0-D3(BJ)": 2.154}, {"member": "Nb(nPr)Cl4 (X = nPr, propyl)", "PBE0-D3(BJ)": 2.152}, {"member": "Nb(iPr)Cl4 (X = iPr, isopropyl)", "PBE0-D3(BJ)": 2.159}, {"member": "Nb(iBu)Cl4 (X = iBu, isobutyl)", "PBE0-D3(BJ)": 2.146}, {"member": "Nb(tBu)Cl4 (X = tBu, tert-butyl)", "PBE0-D3(BJ)": 2.167}, {"member": "Nb(CF3)Cl4 (X = CF3, trifluoromethyl)", "PBE0-D3(BJ)": 2.264}, {"member": "Nb(vinyl)Cl4 (X = vinyl, vinyl)", "PBE0-D3(BJ)": 2.121}, {"member": "NbPhCl4 (X = Ph)", "PBE0-D3(BJ)": 2.11}, {"member": "Nb(SiH3)Cl4 (X = SiH3, silyl)", "PBE0-D3(BJ)": 2.636}, {"member": "Nb(SiMe3)Cl4 (X = SiMe3, trimethylsilyl)", "PBE0-D3(BJ)": 2.685}, {"member": "NbFCl4 (X = F)", "PBE0-D3(BJ)": 1.864}, {"member": "NbCl5 (X = Cl)", "PBE0-D3(BJ)": 2.312}, {"member": "NbCl4Br (X = Br)", "PBE0-D3(BJ)": 2.413}, {"member": "NbCl4I (X = I)", "PBE0-D3(BJ)": 2.635}, {"member": "NbCl4(NCO) (X = NCO, isocyanato)", "PBE0-D3(BJ)": 1.974}, {"member": "NbCl4(NH2) (X = NH2, amido)", "PBE0-D3(BJ)": 1.938}, {"member": "NbCl4(NHMe) (X = NHMe, methylamido)", "PBE0-D3(BJ)": 1.928}, {"member": "NbCl4(NHtBu) (X = NHtBu, tert-butylamido)", "PBE0-D3(BJ)": 1.893}, {"member": "NbCl4(NMe2) (X = NMe2, dimethylamido)", "PBE0-D3(BJ)": 1.894}, {"member": "NbCl4(NEtMe) (X = NEtMe, ethylmethylamido)", "PBE0-D3(BJ)": 1.891}, {"member": "NbCl4(NEt2) (X = NEt2, diethylamido)", "PBE0-D3(BJ)": 1.887}, {"member": "NbCl4(NiPr2) (X = NiPr2, diisopropylamido)", "PBE0-D3(BJ)": 1.886}, {"member": "NbCl4(hmds) (X = hmds, bis(trimethylsilyl)amido)", "PBE0-D3(BJ)": 1.891}, {"member": "NbCl4(OH) (X = OH, hydroxo)", "PBE0-D3(BJ)": 1.861}, {"member": "NbCl4(OMe) (X = OMe, methoxo)", "PBE0-D3(BJ)": 1.835}, {"member": "NbCl4(OEt) (X = OEt, ethoxo)", "PBE0-D3(BJ)": 1.831}, {"member": "NbCl4(OiPr) (X = OiPr, isopropoxo)", "PBE0-D3(BJ)": 1.828}, {"member": "NbCl4(OtBu) (X = OtBu, tert-butoxo)", "PBE0-D3(BJ)": 1.782}, {"member": "NbCl4(OSiMe3) (X = OSiMe3, trimethylsiloxo)", "PBE0-D3(BJ)": 1.795}, {"member": "NbCl4(SH) (X = SH, sulfanyl)", "PBE0-D3(BJ)": 2.367}, {"member": "NbCl4(SMe) (X = SMe, methanethiolato)", "PBE0-D3(BJ)": 2.345}]}]}